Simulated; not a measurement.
{"formula": "RuIr2", "space_group": "I4/mmm", "property": "Mössbauer parameters", "of": {"nucleus": "99Ru"}, "method": {"name": "r²SCAN", "program": "dft", "known_error": "In our tests its isomer shifts missed 11 measured ones by 0.06 mm/s on average, of a range of 1.9."}, "notes": ["The parameters are for atoms at rest. Velocities are for the γ ray of 89.4 keV. The coupling is eQVzz, for the excited level's tabulated quadrupole moment Q of +231 mb (Stone, IAEA, INDC(NDS)-0833, 2021).", "The isomer shift is against Ru metal, from the density at the nucleus by a straight line that is fitted to the measured shifts of 11 sites. Four of those are complex ions, which we calculated in salts of our own choice. We haven't compared this nucleus's calculated couplings with measured ones.", "Spin–orbit coupling is left out, which can move the gradients at and beside Ir. In our tests it moved some heavy elements' by next to nothing, and Bi's in Bi₂Se₃ by over half."], "caution": "Some of these results are doubtful; see the notes after them.", "values": {"sites": {"Ru": {"isomer_shift_mm_per_s": -0.1, "quadrupole_coupling_mm_per_s": -0.09, "Vzz_1e21_V_per_m2": -1.2, "asymmetry": 0, "Vzz_axis": "along c"}}}, "structure": {"cell": {"a": 2.701, "c": 11.484}, "sites": [["Ru", "2a", 0, 0, 0], ["Ir", "4e", 0, 0, 0.336]], "relaxed_in": "r²SCAN", "starting_structure": "a calculated one from the Alexandria database"}, "ground_state": {"method": "r²SCAN", "program": "dft", "energy_above_hull_meV_per_atom": 9, "magnetic_order": "none"}, "notes_on_the_results": {"notes": ["At Ru, a coarser mesh of k-points changes the quadrupole coupling by 0.01 mm/s.", "By Löwdin's projections, Ru's d orbitals hold 7.18 electrons, and dxy + dx²−y² − (dxz + dyz)/2 − dz² is 0.00, with z along the axis of Vzz. These counts move charge from anions to cations, so they compare only between sites with like neighbours, and to about 0.03 electron. A positive imbalance makes Vzz more positive, but uneven p orbitals, which aren't counted, often outweigh it."]}, "run_times": {"this_property": ["r²SCAN single point with electric field gradients (3 atoms, 24,696 k-points): 6 s on 16 vCPUs (AMD EPYC).", "r²SCAN single point with electric field gradients (3 atoms, 9,000 k-points): 20 s on 4 vCPUs (Intel Xeon).", "r²SCAN single point (3 atoms, 4,608 k-points): 16 s on 4 vCPUs (Intel Xeon).", "Together these used 4.0 vCPU-minutes."]}}